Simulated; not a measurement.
{"formula": "Cu2MgMnS4", "space_group": "I-42m", "property": "lattice thermal conductivity", "of": {"temperature_K": 600}, "method": {"name": "the phonons' Boltzmann equation with three-phonon, four-phonon and isotope scattering but none by electrons or spins, and wave-like tunnelling between branches, on forces from r²SCAN", "program": "The DFT code, phono3py 4.13 and FourPhonon 1.3, with our own scripts for the force constants", "known_error": "In our tests near 300 K, some in PBEsol, crystals that were too anharmonic for this method or had imaginary modes came out at 0.3 to 4 times the measured value."}, "notes": ["The crystal is taken as perfectly ordered, and any mixing of its elements on one kind of site, as in a solid solution, would usually lower the conductivity, and greatly if their masses differ widely.", "The supercells' electrons are smeared by 0.2 eV, which weakens any anomaly that comes from the Fermi surface.", "Wavevectors q are in the reciprocal axes of the conventional cell.", "The remaining notes are on the crystal's structure and ground state.", "Without a U, r²SCAN can turn an insulating sulfide or selenide with moments into a metal, as r²SCAN did GaV₄S₈ in our tests, though most such metals had no gap in HSE06 either.", "r²SCAN can give a metal moments that are too large, or that the real one lacks, and can choose the wrong order."], "caution": "Some of these results are doubtful; see the notes after them.", "structure": {"cell": {"a": 5.401, "c": 10.584}, "sites": [["Cu", "4d", 0, 0.5, 0.25], ["Mg", "2a", 0, 0, 0], ["Mn", "2b", 0, 0, 0.5], ["S", "8i", 0.2377, 0.2377, 0.3672]], "relaxed_in": "r²SCAN", "starting_structure": "a calculated one from the Alexandria database"}, "values": {"conductivity_W_per_m_K": null}, "ground_state": {"method": "r²SCAN", "program": "dft", "energy_above_hull_meV_per_atom": 58, "magnetic_order": "ferrimagnetic"}, "notes_on_the_results": {"notes": ["The conductivity isn't settled, since in displacements as large as thermal motion's at 600 K the cubic forces are 35.4% of the harmonic ones, and we trust force constants of the lattice at rest only up to 30%. Its phonons' widths are on average 5.6% of their frequencies. The fitted force constants give no imaginary phonon.", "The solution itself came to 3.62 W/(m K), as a mean over directions. That and the figures below may be far off, and count as no values. In our tests, crystals that were too anharmonic mostly came out at 0.4 to 0.9 times their measured conductivities, but CuI at 4 times. The force constants were fitted to the forces in 140 randomly displaced supercells, without the long-range forces of Born charges, which need a gap.", "By direction, the solution came to 3.80 W/(m K) in the plane of a and b, and 3.25 along c.", "The forces are those of the ferrimagnetic state that was calculated, at 0 K. Heat that the spins carry is left out, and so is their scattering of phonons. That scattering would lower the lattice's part, above all where the spins are disordered. In r²SCAN the crystal has no gap, or one of under 0.1 eV. Heat that electrons carry, which is most of a good metal's, is left out, and so is their scattering of phonons. In our test, InAs, InSb and black phosphorus, whose calculated gaps are under 0.1 eV, came within 13% of their measured conductivities. Cu, TiC and θ-TaN came within 15% of the lattice's part in published calculations that have that scattering, but W was 4 times as high. Al was about 2 to 3.5 times as high as published even without it. TiN, HfN, TaC and NbC, which were checked for their high values, were 4 to 9 times as high as published lattice parts.", "The heat capacity is 2.09 MJ/(m³ K). In displacements as large as classical thermal motion's, the cubic forces are 35% of the harmonic ones. The strongest bonds set that figure, which says little of a loosely held atom. Over all the modes, most of which carry little heat, the phonons' widths are on average 5.6% of their frequencies, and would be 3.5% without four-phonon scattering. Four-phonon collisions make 30% of the scattering of those that carry the heat.", "Half of the heat is carried by phonons below 43 cm⁻¹, and nine tenths below 94, in a spectrum that reaches 358 and whose widest gap runs from 212 to 244. Half is carried by free paths of over 43 nm, in modes that hold 0.72% of the heat capacity. Half is carried by phonons that are faster than 2.5 km/s, and half by those that live longer than 16 ps. These medians follow whichever modes still carry the heat, so more scattering can raise them.", "By frequency, in steps of 20 cm⁻¹ from zero, the shares of the heat are 10, 34, 32, 11, 5, 3 and 2%, with 3% above 140. By branch, counted from the lowest at each wavevector, the first 6 carry 31, 31, 24, 2, 1 and 1%, and the other 18 together 10%.", "These are the 8 modes with the largest shares of the heat on this mesh of 1,210 wavevectors, each with its number of equivalent wavevectors, its frequency, speed and lifetime, and their joint share: branch 3 at q = (1/11, 0, 0), ×4, 27 cm⁻¹, 4.8 km/s, 50 ps, 5.1%; branch 3 at q = (1/11, 0, 1/5), ×8, 44 cm⁻¹, 5.0 km/s, 21 ps, 4.4%; branch 3 at q = (1/11, 1/11, 0), ×4, 42 cm⁻¹, 5.1 km/s, 30 ps, 3.2%; branch 1 at q = (1/11, 0, 0), ×4, 14 cm⁻¹, 2.5 km/s, 100 ps, 3.0%; branch 3 at q = (1/11, 1/11, 1/5), ×8, 54 cm⁻¹, 5.0 km/s, 16 ps, 2.9%; branch 2 at q = (1/11, 0, 0), ×4, 16 cm⁻¹, 2.8 km/s, 76 ps, 2.7%; branch 2 at q = (1/11, 0, 1/5), ×8, 23 cm⁻¹, 2.7 km/s, 44 ps, 2.7%; branch 3 at q = (0, 0, 1/5), ×2, 31 cm⁻¹, 4.8 km/s, 39 ps, 2.4%. The modes nearest Γ also stand for the longer waves that the mesh misses, so their shares, and those of the lowest frequencies, depend on the mesh. The four-phonon rates are sampled at random, so the lifetime and share of a mode that is scattered mostly that way can be far off.", "It would be 44% higher without four-phonon scattering, the same with one isotope of each element, and the same by relaxation times, which treat every collision as resisting the flow. Tunnelling between modes gives 6% of it, or 0.22 W/(m K), which is left out of the shares of the heat above. Our own correction for the longest sound waves, which phono3py's mesh samples poorly, gives 13% of the conductivity. In grains of 100 nm, whose walls scatter every phonon, it is 2.40 W/(m K), or 66% as much. That includes 0.22 W/(m K) of tunnelling, which was calculated again with the walls' scattering added to the modes' widths. Of the heat in those grains, tunnelling aside, half is carried below 50 cm⁻¹ and nine tenths below 113, and the lowest three branches carry 78%. With tunnelling, the conductivity within such a grain is 2.56 W/(m K) along a, 2.56 along b and 2.09 along c. Tunnelling isn't calculated again for the mean values without four-phonon scattering and with one isotope of each element, but is held at 0.22 W/(m K).", "By the fitted force constants, the lowest optical mode at Γ is 79 cm⁻¹, moving the atoms mostly along c, with 86% of its kinetic energy on Cu and 14% on S; and the lowest mode of the waves that double the cell, at q = (1/2, 0, 1/2), is 59 cm⁻¹, with 56% of its kinetic energy on Cu, 32% on S and 12% on Mg. A mode can be low because its atoms are heavy, so these shares needn't show which atom is held most loosely.", "At 600 K its phonons are strongly damped. Heat then also shifts their frequencies, which is left out, and can change the value by a third or more.", "A separate calculation of its harmonic spectrum, by frozen waves, found no imaginary mode at its own wavevectors.", "The remaining notes are on the crystal's structure and ground state.", "The Mn ions lie on a symmetry axis and, by a rough count from the net moment, may have their d level partly filled. Uniform strains that split it led to no clearly lower state, but no run started from a Jahn–Teller distortion that alternates from ion to ion. So r²SCAN could have missed a gap that needs such a distortion, or an order of the orbitals or charges."]}, "run_times": {"this_property": ["Drawing of randomly displaced supercells: 1 s on 4 vCPUs (Intel Xeon).", "r²SCAN single point, 144 runs (spin-polarised): from 16 s (24 atoms, 32 k-points) to 1.7 min (40 atoms, 72 k-points) on 16 vCPUs (AMD EPYC), summing to 84 min.", "phono3py and FourPhonon, phonon Boltzmann transport with three-phonon scattering and randomly sampled four-phonon processes, after a fit of force constants to given forces (8 atoms, 1,210 three-phonon q-points): 2.5 min on 16 vCPUs (AMD EPYC).", "Together these used 23 vCPU-hours."]}}